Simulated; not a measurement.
{"formula": "Na2LaCeSe4", "space_group": "P2/m", "property": "refractive index and optical absorption", "method": {"name": "r²SCAN+rVV10 by independent particles, moved to HSE06's gap, without excitons, local fields, phonons or spin–orbit coupling", "program": "dft", "known_error": "We have no test on magnets, and in our tests on 54 other crystals with direct gaps over 1.2 eV, it missed the refractive index measured below the gap by 3% on average."}, "notes": ["Spin–orbit coupling, which is left out, splits a partly filled f shell, and may change the gap and this spectrum markedly.", "The onsets share the error of HSE06's gap. We have no test on such magnets, and in our tests on 44 magnetic insulators of 3d metals HSE06 missed the measured gap by 0.7 eV on average.", "The remaining notes are on the crystal's structure and ground state.", "r²SCAN leaves the 4f electron of trivalent Ce at the Fermi level, which can make an insulator a metal. A partly filled 4f shell has several states in r²SCAN, and a calculation can end in one that is up to 0.1 eV per atom above the lowest.", "r²SCAN+rVV10 can choose the wrong magnetic order, or give one to a crystal that really has none."], "caution": "Some of these results are doubtful; see the notes after them.", "values": {"refractive_index_at_long_wavelengths": 2.17, "electronic_permittivity": 4.72, "refractive_index_at_589_nm": 2.25, "refractive_index_at_589_nm_by_polarisation": {"perpendicular to the bc plane": 2.17, "along b": 2.29, "along c": 2.29}, "birefringence_at_long_wavelengths": 0.108, "birefringence_at_589_nm": 0.126, "abbe_number": 20, "onset_of_direct_absorption_at_1_per_μm_eV": 2.93, "onset_above_band_gap_eV": 0.07, "onset_of_direct_absorption_at_10_per_μm_eV": 4.78, "direct_absorption_at_589_nm_per_μm": 0, "efficiency_of_an_ideal_solar_cell_0.5_μm_thick_by_direct_absorption_percent": 3.3}, "structure": {"cell": {"a": 7.285, "b": 4.327, "c": 7.494, "beta": 110.07}, "sites": [["Na", "1a", 0, 0, 0], ["Na", "1f", 0, 0.5, 0.5], ["La", "1e", 0.5, 0.5, 0], ["Ce", "1g", 0.5, 0, 0.5], ["Se", "2m", 0.2583, 0, 0.7503], ["Se", "2n", 0.2594, 0.5, 0.2554]], "relaxed_in": "r²SCAN+rVV10", "starting_structure": "a calculated one from the Alexandria database"}, "ground_state": {"method": "r²SCAN+rVV10", "program": "dft", "energy_above_hull_meV_per_atom": 0, "magnetic_order": "antiferromagnetic", "kind_of_order_is_decided_in_this_method": false}, "notes_on_the_results": {"notes": ["Every transition is moved up by 1.87 eV, which makes the least direct gap 2.87 eV, as in HSE06. That is also its band gap, to within 0.02 eV.", "The transition across r²SCAN+rVV10's least direct gap is weak: its Kane energy 2|p|²/m is 0.01 eV, as a mean over polarisations. The first transition at that point whose mean Kane energy is 1 eV or more lies 2.02 eV higher.", "Some polarisation reaches 1 per μm at 2.91 eV, but from 3.91 to 4.54 eV none does, and only at 4.56 eV do they all. The first polarisation lies nearly perpendicular to the ab plane and the last perpendicular to the bc plane, 76° apart. In between, the strongest absorption falls back to 0.18 per μm, at 4.35 eV.", "Up to 10 eV, the mean ε₂, smoothed by 0.1 eV, has peaks of 7.6 at 5.5 eV and 9.4 at 8.0 eV.", "Sunlight (AM1.5G) offers 2.7 mA/cm² above the band gap of 2.86 eV, of which a film 500 nm thick on a mirror, with no reflection at its front, absorbs 1.4. With only the radiative loss of a perfect absorber with that gap, a film's efficiency would be 3.3%. That is as uncertain as the absorption near the edge.", "The shift exceeds the gap that it corrects, so the strength of the absorption near the edge is uncertain. Where that absorption is strong, the index is uncertain too, even at long wavelengths. In a magnet one shift for all transitions is crude, and those within an ion's own shell, which colour many such crystals, are missing. r²SCAN+rVV10 misplaces the f levels of La and Ce, so the transitions from or to them are unreliable.", "A weaker band lies below the main absorption, and the onset at 1 per μm may be either's.", "The remaining notes are on the crystal's structure and ground state.", "The magnetic order is undecided, since the lowest states are too close to rank with confidence.", "The gap depends on the order: in r²SCAN+rVV10 and on the same k-points, another state, with a net moment of 1.0 μB per formula unit, has a gap that is 0.07 eV narrower.", "Beside the open 4f shell of trivalent Ce, the gap in r²SCAN+rVV10 usually opens at the 4f levels, and one of this size was typically a third of HSE06's in our tests."]}, "run_times": {"this_property": ["HSE06 single point with band energies, 2 runs (16 atoms, 20 k-points, bands at 9 k-points, spin-polarised): 6.9 to 18 min each on 16 vCPUs.", "PBEsol+U single point, 2 runs (16 atoms, 6 k-points, spin-polarised): 10 to 18 s each on 4 vCPUs.", "PBEsol+U search for the lowest filling of the orbitals (16 atoms, 6 k-points, spin-polarised, light settings): 34 s on 4 vCPUs (AMD EPYC).", "r²SCAN+rVV10 single point with independent-particle optics, 2 runs (16 atoms, 90 k-points, spin-polarised): 1.7 min (1 k-point for the optics, 73 empty bands) and 27 min (127 empty bands, k·p interpolation between the k-points) on 16 vCPUs (Intel Xeon).", "Together these used 14 vCPU-hours."]}}